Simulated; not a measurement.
{"formula": "Y4MgRu2Ag", "space_group": "R-3m", "property": "Mössbauer parameters", "of": {"nucleus": "99Ru"}, "method": {"name": "r²SCAN", "program": "dft", "known_error": "In our tests its isomer shifts missed 11 measured ones by 0.06 mm/s on average, of a range of 1.9."}, "notes": ["The parameters are for atoms at rest. Velocities are for the γ ray of 89.4 keV. The coupling is eQVzz, for the excited level's tabulated quadrupole moment Q of +231 mb (Stone, IAEA, INDC(NDS)-0833, 2021).", "The isomer shift is against Ru metal, from the density at the nucleus by a straight line that is fitted to the measured shifts of 11 sites. Four of those are complex ions, which we calculated in salts of our own choice. We haven't compared this nucleus's calculated couplings with measured ones."], "values": {"sites": {"Ru": {"isomer_shift_mm_per_s": 0.0, "quadrupole_coupling_mm_per_s": -0.01, "Vzz_1e21_V_per_m2": -0.128, "asymmetry": 0, "Vzz_axis": "along c (towards a neighbouring Y)"}}}, "structure": {"cell": {"a": 4.982, "c": 24.435}, "sites": [["Y", "6c", 0, 0, 0.1269], ["Y", "6c", 0, 0, 0.3769], ["Mg", "3a", 0, 0, 0], ["Ru", "6c", 0, 0, 0.2523], ["Ag", "3b", 0, 0, 0.5]], "relaxed_in": "r²SCAN", "starting_structure": "a calculated one from the Alexandria database"}, "ground_state": {"method": "r²SCAN", "program": "dft", "energy_above_hull_meV_per_atom": 71, "magnetic_order": "none"}, "notes_on_the_results": {"notes": ["By Löwdin's projections, Ru's d orbitals hold 7.60 electrons, and dxy + dx²−y² − (dxz + dyz)/2 − dz² is 0.00, with z along the axis of Vzz. These counts move charge from anions to cations, so they compare only between sites with like neighbours, and to about 0.03 electron. A positive imbalance makes Vzz more positive, but uneven p orbitals, which aren't counted, often outweigh it."]}, "run_times": {"this_property": ["r²SCAN single point with electric field gradients, 2 runs (8 atoms): 7 s (1,323 k-points) and 15 s (2,704 k-points) on 16 vCPUs (AMD EPYC).", "r²SCAN single point (8 atoms, 500 k-points): 18 s on 4 vCPUs (AMD EPYC).", "Together these used 7.1 vCPU-minutes."]}}